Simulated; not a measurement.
{"formula": "AgFe3(SO4)2(OH)6", "space_group": "R-3m", "property": "magnetic ground state among collinear orders", "method": {"name": "r²SCAN+U (U = 2.5 eV on Fe)", "program": "dft", "known_error": "On oxides and halides with a U in our tests, it told rightly whether a magnet has a net moment or is an antiferromagnet in 158 of 184, missed measured ordered moments by 0.3 μB on average, and gave an order to 10 of 11 that really have none. Its competing phases and elements may have used one too. Put on one zero, their energies agreed within 0.13 meV per atom in nine of ten, but about one magnetic run in fifty ended in another state."}, "notes": ["The moments are spins alone, and a site's is that within a sphere whose radius is about 0.4 of its atom's shortest bond.", "A label such as O2 counts that element's sites, in the structure's order.", "In our tests on oxides, the gap in r²SCAN with a U missed measured ones by 0.5 eV on average, and was about as often too wide as too narrow."], "caution": "Some of these results are doubtful; see the notes after them.", "structure": {"cell": {"a": 7.374, "c": 16.433}, "sites": [["Ag", "3a", 0, 0, 0], ["Fe", "9d", 0.5, 0, 0.5], ["H", "18h", 0.1377, 0.8623, 0.5571], ["S", "6c", 0, 0, 0.3132], ["O", "6c", 0, 0, 0.4025], ["O", "18h", 0.1097, 0.8903, 0.7166], ["O", "18h", 0.1252, 0.8748, 0.1325]], "relaxed_in": "r²SCAN+U (U = 2.5 eV on Fe)", "starting_structure": "a measured one from the Crystallography Open Database"}, "values": {"magnetic_order": "antiferromagnetic", "kind_of_order_is_decided_in_this_method": true, "net_moment_μB_per_formula_unit": 0.0, "site_moments_μB": {"Fe": [4.04, -4.04], "O2": [0.05, -0.05], "O3": [0.08, -0.08, 0.0]}, "list_of_orders": [{"order": "the ground state's order (spins opposed in 2/3 of the Fe–Fe pairs at 3.69 Å, 1/3 at 5.88 Å and 1/3 at 6.40 Å)", "energy_meV_per_magnetic_atom": -71}, {"order": "spins opposed in 2/3 of the Fe–Fe pairs at 3.69 Å, 2/3 at 5.88 Å and 1/3 at 6.40 Å", "energy_meV_per_magnetic_atom": -71}, {"order": "spins opposed in 2/3 of the Fe–Fe pairs at 3.69 Å, 1/3 at 5.88 Å and 2/3 at 6.40 Å", "energy_meV_per_magnetic_atom": -70}, {"order": "spins opposed in 2/3 of the Fe–Fe pairs at 3.69 Å, 2/3 at 5.88 Å and 2/3 at 6.40 Å", "energy_meV_per_magnetic_atom": -70}, {"order": "parallel spins", "energy_meV_per_magnetic_atom": 0}]}, "ground_state": {"method": "r²SCAN+U", "program": "dft", "energy_above_hull_meV_per_atom": 0}, "notes_on_the_results": {"notes": ["By their coarse meshes of k-points, the list's energies can be several meV off.", "Spins are opposed in 2/3 of the Fe–Fe pairs at 3.69 Å. The spins form (110) layers 1.8 Å apart, two up and two down.", "This is the lowest state found from eight collinear starts. The list's distances and energies, per Fe, are from rougher runs with fewer k-points, on the structure relaxed from parallel spins. With the two compared states relaxed and with the full k-points, this state lies 73 meV per Fe below parallel spins. The list leaves out further states, from −37 up.", "By our own fit to the orders' energies, the Fe–Fe pairs at 3.69 Å favour opposed spins, yet this order has 1/3 of them parallel. So a non-collinear order, which this search leaves out, is likely to be lower.", "In its magnetic order, a distortion shifts atoms by up to 0.06 Å, which is averaged out in the structure that is given."]}}